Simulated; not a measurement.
{"step": "SiCl4* → SiCl3* + Cl*", "covered_by": "iPr-dad*, 1 in the cell, or 0.7 a nm²", "abbreviations": {"iPr-dad": "1,4-diisopropyl-1,4-diazabutadiene, C8H16N2"}, "face": "CoSi₂(111)", "about": "Part of a network of reactions for the thermal atomic layer deposition of CoSi2 on itself. The slab was cut from the crystal at rev-vdW-DF2's lattice (a = 5.349 Å), and is 10.7 Å thick, with its lowest 50% of atoms held and Si outermost. In rev-vdW-DF2 it had the lowest surface energy of 18 endings of 9 low-index faces that aren't polar, each in its smallest cell, at chemical potentials midway between those of the film's equilibria with its two neighbouring solids. In rev-vdW-DF2's tests of this slab with Cl, CO and an adatom, a finer k-mesh than the energies' moved an energy of adsorption by up to 0.02 eV (1.6%), a wider cell (where the site was the same) by 0.01 eV (1.2%), and more held layers by 0.09 eV (7.5%), where the percentages are of those energies' mean size.", "method": "Plane-wave PAW DFT in our DFT code. rev-vdW-DF2 made the structures and vibrations, from starts that learned potentials proposed, and r²SCAN+rVV10, optB88-vdW and RPBE are single points on those structures. optB88-vdW is close kin to rev-vdW-DF2, so their agreement shows little. RPBE has no dispersion, so it binds large fragments too weakly, to the slab and to each other. A star marks what is adsorbed. Energies are electronic, with no zero-point energy unless they say so. PET-MAD ran with D3 dispersion. The slab is Co48Si96, with its lowest 72 atoms held, in a cell of 1.49 nm² by 30 Å, with a dipole correction. Its k-mesh is 2×2 shifted for structures and 3×3 shifted for energies, which are extrapolated from a Gaussian smearing of 0.2 eV. Each energy had a search for lower electronic states. rev-vdW-DF2's also tested for a magnet, and the other methods have spin only where it found one. In a bond or a structure the slab's atoms are marked (s) and the layer's (l), and z is from the slab's highest atom under the layer alone. Atoms count as bonded within 1.22 times the sum of their covalent radii plus 0.1 Å, and hollows of different stacking aren't told apart. Wavenumbers are with the slab held still, so by the reduced mass the stretch of a bond to one of its atoms is too low, by up to about half where that atom is much the lighter. The layer is held still too, so the stretch of a heavy atom's bond to one of its light atoms can be several times too low. The layer's copies are spectators, and whatever the equation names is added to them. Every structure has that same count, which stay whole on the slab but are arranged anew, and its energy is taken against the layer alone, as its own search arranged it, which needn't be the lowest way. What is added can squeeze the spectators into the rest of a small cell, which can cost more than on a wide face at this coverage. Only a metal atom that is added, bare or in a complex, may bond to spectators, and not if one of its ligands is their like. Any other bond to one counts as another species, and so as another step. Whether such a layer would form, or last at a process's temperature, isn't tested here. Each reactant and product is at its lowest found, in a cell of its own with the whole layer. But SiCl4* was sought by landing the free molecule, so a lower form may lie behind a barrier. A path may pass through such a form, and the values still count from the given one.", "the_layer_alone_in_rev-vdW-DF2": {"copies_by_their_bonds": {"N to 1 Co and 1 Si (×2)": 1}}, "search": "The learned potential PET-MAD began 18 scans and 40 guesses with the bonds half made, tried tops in 96 further arrangements of the spectators, and refined the lowest. DFT tried 3 of its lowest paths, and a lower one may exist. Moves between sites, of the spectators too, are taken to be faster than the step.", "known_errors": ["Against 15 barriers of small molecules on Ru, Rh, Ir and NiAl, derived from measurements (three are those of functionals that match molecular beams, one of them RPBE), the mean absolute error was 0.41 eV (46% of the mean size) in rev-vdW-DF2, 0.50 (55%) in r²SCAN+rVV10, 0.35 (39%) in optB88-vdW and 0.16 (18%) in RPBE. On average rev-vdW-DF2 put the 7 from the gas 0.56 eV (77%) too low, the 5 splittings on the surface 0.29 eV (31%) too low and the 3 recombinations 0.28 eV (22%) too high. In rev-vdW-DF2, 29 differences between them of over 0.2 eV (0.87 on average) were 58% off, and 86% had the right sign. So rev-vdW-DF2 missed our pass mark (0.2 eV and 25%, with differences under 50% off and 85% right in sign). RPBE met it. Trends between faces are barely tested. No measured case had a halogen, a precursor or a large ligand, or was on Mo or a silicide.", "That check is of clean faces. Among spectators only two values were checked, water's binding among O on Ru and CO's barrier to burning among O on Rh (with 0.44 of a layer, against the measured 0.5), and the mean absolute error was 0.18 eV (20% of the mean size) in rev-vdW-DF2, 0.33 (37%) in r²SCAN+rVV10, 0.18 (21%) in optB88-vdW and 0.27 (30%) in RPBE. These are too few for a pass.", "A lower arrangement may exist. A fragment that is no step's reactant has seldom had such a start.", "Of 161 random states and tops on covered faces, a search twice as long from another seed found one lower by over 0.1 eV for 29 (18%), by 1.12 eV at most, and only a higher one for 25. It found one for 1 of the 2 that had none.", "In 14 random cases with no spin in the narrower cells, VASP's r²SCAN+rVV10 gave the saddles' heights over their two ends within 0.008 eV of this program's on average (1.0% of their mean size), and 0.04 eV at worst."], "outcome": "The top is a saddle that was converged on DFT's forces, with a negative curvature along its mode. DFT relaxations from its two sides gave the structures before and after it. Those could stop at 0.05 eV/Å, so either may be a shelf and no true minimum.", "top_above_the_reactants_eV": {"covered": {"rev-vdW-DF2": 0.93, "r²SCAN+rVV10": 1.12, "optB88-vdW": 0.93, "RPBE": 1.4, "range": "0.47 eV, 43% of their mean size (0.19 eV without RPBE)"}, "clean": {"rev-vdW-DF2": 1.06, "r²SCAN+rVV10": 1.06, "optB88-vdW": 1.14, "RPBE": 1.4}}, "top_above_the_free_molecule_eV": {"covered": {"rev-vdW-DF2": 0.41, "r²SCAN+rVV10": 0.59, "optB88-vdW": 0.25, "RPBE": 1.65, "range": "1.40 eV, 193% of their mean size (0.34 eV without RPBE)", "signs": "agree"}, "clean": {"rev-vdW-DF2": 0.66, "r²SCAN+rVV10": 0.64, "optB88-vdW": 0.63, "RPBE": 1.62}}, "rise_of_the_top_from_the_clean_face_eV": {"rev-vdW-DF2": -0.25, "r²SCAN+rVV10": -0.05, "optB88-vdW": -0.37, "RPBE": 0.02, "range": "0.39 eV, 226% of their mean size (0.32 eV without RPBE)", "signs": "too near zero to tell"}, "rates": {"about": "By transition-state theory, at kT/h over the highest in free energy of the top and the two sides, with no tunnelling, diffusion or count of equivalent paths. Where two fragments meet, a constant is per site, and is to be multiplied by both coverages. The adsorbate's atoms vibrate harmonically on a rigid slab, with imaginary modes and those under 50 cm⁻¹ raised to that, which understates the entropy of what is loosely bound. They leave out the layer's own vibrations and the entropy of its arrangements. The products apart have no energy here, so no rise to them is counted.", "°C": [200, 300, 400], "forward": {"rev-vdW-DF2_zero_point_change_to_the_top_eV": -0.04, "rev-vdW-DF2_prefactor_over_the_top_at_300_°C_per_s": "1.3e+12", "log10_rate_constant_per_s": {"rev-vdW-DF2": [2.6, 4.3, 5.5], "r²SCAN+rVV10": [0.5, 2.6, 4.0], "optB88-vdW": [2.5, 4.3, 5.5], "RPBE": [-2.4, 0.2, 2.0], "range": [5.0, 4.1, 3.5], "range_without_RPBE": [2.1, 1.7, 1.5]}}, "from_the_gas": {"about": "Of an ideal gas that is trapped at every collision, and then either leaves or takes this step, on 15 sites a nm². It assumes a free way to where the path begins, which may be a ready hole in the layer, so the real chance may be orders of magnitude lower.", "collisions_per_site_and_s_at_10_Pa": [6200.0, 5600.0, 5200.0], "log10_chance_per_collision_if_the_way_in_is_free": {"rev-vdW-DF2": [-8.2, -7.2, -6.5], "r²SCAN+rVV10": [-10.1, -8.8, -7.9], "optB88-vdW": [-6.5, -5.9, -5.4], "RPBE": [-21.4, -18.1, -15.8], "range": [14.9, 12.2, 10.4], "range_without_RPBE": [3.6, 2.9, 2.5]}}}, "in_rev-vdW-DF2": {"apart": {"SiCl4*": "it lies clear of the slab", "Cl*": "Cl to 1 Si"}, "along_the_path": {"before": {"eV_against_the_top_on_the_structures_mesh": -0.89, "parting_Si2–Cl5_Å": 2.04, "bonded": "it lies clear of the slab"}, "top": {"eV_against_the_top_on_the_structures_mesh": 0.0, "parting_Si2–Cl5_Å": 2.2, "bonded": "Si to 1 Si"}, "after": {"eV_against_the_top_on_the_structures_mesh": -1.41, "parting_Si2–Cl5_Å": 4.12, "bonded": "Si to 1 Si; Cl to 1 Si"}}, "at_the_top": {"bonds_to_the_slab_Å": {"Si2–Si(s)": [2.6]}, "own_bonds_Å": {"Cl1–Si2": 2.19, "Si2–Cl3": 2.13, "Si2–Cl4": 2.1, "Si2–Cl5": 2.2}, "bader_charge_e": -0.56, "bader_charges_e": {"Cl1": -0.71, "Si2": 2.29, "Cl3": -0.71, "Cl4": -0.73, "Cl5": -0.7}, "work_function_eV": {"the_layer_alone": 4.18, "with_it": 5.1}, "wavenumbers_cm-1": "69i 28 29 43 68 91 126 143 172 208 237 271 392 420 481", "to_the_nearest_spectators_Å": ["Cl4–H(l) 3.00"], "structure_Å": "Cl1 0.00 0.00 2.58; Si2 2.17 -0.28 2.70; Cl3 1.98 -0.71 4.78; Cl4 3.07 1.61 2.82; Cl5 3.76 -1.80 2.56; Si(s) 2.16 -0.33 0.10; H(l) 5.86 0.99 3.75"}}, "notes": ["Some of the clean face's values are from a cell of another width.", "The two faces' tops are bound in unlike ways, so their difference includes a change of path.", "In RPBE the reactant lies above the free molecule at this structure, so barriers and rates from that state mean little there."], "run_times": ["a search for a fragment's layers with the learned potential PET-MAD (274 atoms): 5,647 s on 16 vCPUs (AMD EPYC).", "anneals by molecular dynamics, and relaxations with a learned potential, and not DFT (170 atoms): 119 s on one shared H100.", "relaxations with a learned potential, and not DFT (170 atoms): 2 s on one shared H100.", "rev-vdW-DF2 relaxation of a slab in our DFT code, 5 runs (170 atoms): 358 to 687 s each on 16 vCPUs (AMD EPYC).", "rev-vdW-DF2 single point on a slab in our DFT code, with a search for lower electronic states, 4 runs (170 to 175 atoms): 105 to 1,217 s each on 16 vCPUs (AMD EPYC, Intel Xeon).", "a search for a fragment's poses with the learned potential PET-MAD (149 atoms): 877 s on 16 vCPUs (Intel Xeon).", "a search for a step's saddles with the learned potential PET-MAD, 2 runs (149 to 175 atoms): 1,832 to 3,244 s each on 16 vCPUs (AMD EPYC).", "a search for a fragment's poses among spectators with the learned potential PET-MAD (175 atoms): 688 s on 16 vCPUs (AMD EPYC).", "rev-vdW-DF2 search for a saddle and its ends in our DFT code, with the learned potential PET-MAD choosing the steps (175 atoms): 2,114 s on 16 vCPUs (Intel Xeon).", "r²SCAN+rVV10 single point on a slab in our DFT code, with a search for lower electronic states, 2 runs (170 to 175 atoms): 313 to 516 s each on 16 vCPUs (AMD EPYC, Intel Xeon).", "optB88-vdW single point on a slab in our DFT code, with a search for lower electronic states, 2 runs (170 to 175 atoms): 140 to 367 s each on 16 vCPUs (AMD EPYC, Intel Xeon).", "RPBE single point on a slab in our DFT code, with a search for lower electronic states, 2 runs (170 to 175 atoms): 94 to 124 s each on 16 vCPUs (AMD EPYC, Intel Xeon).", "rev-vdW-DF2 force constants of an adsorbate by finite differences in our DFT code (175 atoms): 1,100 s on 16 vCPUs (AMD EPYC)."]}